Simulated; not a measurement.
{"material": "amorphous Zr₀.₆Al₀.₄O₁.₃₁N₀.₃₃ on GaN", "family": "amorphous insulators on GaN and silicon carbide", "design": {"channel": "GaN", "host": "Zr", "guest": "Al", "share": 0.4, "nitrogen": 0.2}, "what": "one periodic stack of amorphous Zr₀.₆Al₀.₄O₁.₃₁N₀.₃₃ and GaN(0001), with two interfaces", "formula": "Al18Ga120Zr27H18N136O66", "method": "Quenched from the melt with the learned potential PET-MAD, and partly relaxed in r²SCAN with the channel's inner planes held. The barriers use this stack's line-up, HSE06 edges for the channel, and dielectric-dependent PBE0 edges for the vibrating glass. The channel is two mirrored halves, whose backs are capped with hydrogen and face each other across a gap.", "check_against_measurements": {"summary": "Barriers for holes were compared with 18 photoemission values from three groups, mostly of simple oxides on GaN. A change of insulator within one group's values was 0.63 eV off, against 1.03 eV for predicting no change, but among the metal oxides alone it was hardly better than predicting no change. Barriers for electrons failed the same check (1.6 eV off, no better than no change), and oxynitrides, the interface's own dipole and the other properties are unchecked.", "properties": {"barrier for holes": {"bar": "missed, with an error in a change of 0.63 eV, where 0.5 was allowed and predicting no change gives 1.03", "least_change_taken_as_resolved": "0.65 eV"}}, "failed": {"barrier for electrons": "an error in a change of 1.63 eV, against a bar of 0.50 and 1.60 for predicting no change"}}, "known_limit": "Against 12 measured cases on GaN and SiC, ten of this method's conduction edges were within about 0.8 eV, as often high as low. MgO's was about 3 eV too low, and that of an oxide of Al and Ti 1.5 eV too high. So a change in the barrier for electrons between insulators was no better than predicting none.", "caveats": ["By our own rule, a cell is partly crystallised if its cations' strongest Bragg peak is over half a perfect crystal's. Glassy ones have 0.15 to 0.4 of it, and some lie between.", "The hybrid's gaps of these glasses can miss those of real films by about 2 eV either way. Silica's is 9.9 eV against a measured 8.9 (Afanas'ev and Stesmans, 2000), and MgO's barriers on GaN are 2.3 eV for holes and 0.1 for electrons, against a measured 1.2 and 2.8 (Supardan and colleagues, 2019)."], "against_photoemission": "This very pair wasn't compared. In the check's ZrO₂ on GaN, the insulator's conduction edge over the channel's valence edge is 0.32 eV below one group's measured value, and the barrier for holes is 0.75 eV above one group's measured value. Nitrogen moves the valence edge, and this design may miss by another amount.", "quench_ps": 13.8, "partly_crystallised": false, "strongest_bragg_peak_of_the_cations": 0.227, "barriers_ev": {"electrons": 1.345, "holes": 0.375}, "r2scan_gap_at_one_k_point_ev": 1.702, "largest_force_left_ev_angstrom": 0.314, "structure_from_learned_potential": {"lattice_angstrom": [[9.567, 5.524, 0.0], [-9.567, 5.524, 0.0], [0.0, 0.0, 46.069]], "sites_fractional": [["Ga", 0.0081, 0.5012, 0.6063], ["Ga", 0.1748, 0.8398, 0.6105], ["Ga", 0.0019, 0.002, 0.6074], ["Ga", 0.1682, 0.3314, 0.6068], ["Ga", 0.3324, 0.6701, 0.6103], ["Ga", 0.3312, 0.1665, 0.6066], ["Ga", 0.5042, 0.501, 0.6096], ["Ga", 0.6661, 0.8327, 0.6107], ["Ga", 0.5045, 0.0088, 0.6097], ["Ga", 0.6698, 0.3344, 0.6083], ["Ga", 0.8364, 0.6738, 0.6065], ["Ga", 0.8396, 0.1711, 0.609], ["N", 0.1711, 0.6724, 0.595], ["N", 0.3377, 0.0023, 0.5944], ["N", 0.1658, 0.1661, 0.5928], ["N", 0.3357, 0.5038, 0.5961], ["N", 0.5009, 0.8371, 0.5973], ["N", 0.5022, 0.3341, 0.5954], ["N", 0.6672, 0.6682, 0.5944], ["N", 0.8324, 0.0002, 0.5956], ["N", 0.672, 0.1695, 0.5947], ["N", 0.8386, 0.5047, 0.5954], ["N", 0.0078, 0.8375, 0.595], ["N", 0.0034, 0.3344, 0.5935], ["Ga", 0.1681, 0.6683, 0.5526], ["Ga", 0.3339, 0.9997, 0.5525], ["Ga", 0.1663, 0.1663, 0.5514], ["Ga", 0.3339, 0.501, 0.5531], ["Ga", 0.5003, 0.834, 0.5537], ["Ga", 0.5005, 0.3337, 0.5527], ["Ga", 0.6662, 0.667, 0.5524], ["Ga", 0.8327, 0.9998, 0.553], ["Ga", 0.6672, 0.1666, 0.5526], ["Ga", 0.8339, 0.5005, 0.5525], ["Ga", 0.0021, 0.8343, 0.5525], ["Ga", 0.9999, 0.3327, 0.5518], ["N", 0.0, 0.5, 0.5388], ["N", 0.1667, 0.8333, 0.5388], ["N", 0.0, 0.0, 0.5388], ["N", 0.1667, 0.3333, 0.5388], ["N", 0.3333, 0.6667, 0.5388], ["N", 0.3333, 0.1667, 0.5388], ["N", 0.5, 0.5, 0.5388], ["N", 0.6667, 0.8333, 0.5388], ["N", 0.5, 0.0, 0.5388], ["N", 0.6667, 0.3333, 0.5388], ["N", 0.8333, 0.6667, 0.5388], ["N", 0.8333, 0.1667, 0.5388], ["Ga", 0.0, 0.5, 0.4963], ["Ga", 0.1667, 0.8333, 0.4963], ["Ga", 0.0, 0.0, 0.4963], ["Ga", 0.1667, 0.3333, 0.4963], ["Ga", 0.3333, 0.6667, 0.4963], ["Ga", 0.3333, 0.1667, 0.4963], ["Ga", 0.5, 0.5, 0.4963], ["Ga", 0.6667, 0.8333, 0.4963], ["Ga", 0.5, 0.0, 0.4963], ["Ga", 0.6667, 0.3333, 0.4963], ["Ga", 0.8333, 0.6667, 0.4963], ["Ga", 0.8333, 0.1667, 0.4963], ["N", 0.1667, 0.6667, 0.4824], ["N", 0.3333, 1.0, 0.4824], ["N", 0.1667, 0.1667, 0.4824], ["N", 0.3333, 0.5, 0.4824], ["N", 0.5, 0.8333, 0.4824], ["N", 0.5, 0.3333, 0.4824], ["N", 0.6667, 0.6667, 0.4824], ["N", 0.8333, 1.0, 0.4824], ["N", 0.6667, 0.1667, 0.4824], ["N", 0.8333, 0.5, 0.4824], ["N", 0.0, 0.8333, 0.4824], ["N", 1.0, 0.3333, 0.4824], ["Ga", 0.1667, 0.6667, 0.4399], ["Ga", 0.3333, 1.0, 0.4399], ["Ga", 0.1667, 0.1667, 0.4399], ["Ga", 0.3333, 0.5, 0.4399], ["Ga", 0.5, 0.8333, 0.4399], ["Ga", 0.5, 0.3333, 0.4399], ["Ga", 0.6667, 0.6667, 0.4399], ["Ga", 0.8333, 1.0, 0.4399], ["Ga", 0.6667, 0.1667, 0.4399], ["Ga", 0.8333, 0.5, 0.4399], ["Ga", 0.0, 0.8333, 0.4399], ["Ga", 1.0, 0.3333, 0.4399], ["N", 0.0, 0.5, 0.426], ["N", 0.1667, 0.8333, 0.426], ["N", 0.0, 0.0, 0.426], ["N", 0.1667, 0.3333, 0.426], ["N", 0.3333, 0.6667, 0.426], ["N", 0.3333, 0.1667, 0.426], ["N", 0.5, 0.5, 0.426], ["N", 0.6667, 0.8333, 0.426], ["N", 0.5, 0.0, 0.426], ["N", 0.6667, 0.3333, 0.426], ["N", 0.8333, 0.6667, 0.426], ["N", 0.8333, 0.1667, 0.426], ["Ga", 0.0, 0.5, 0.3835], ["Ga", 0.1667, 0.8333, 0.3835], ["Ga", 0.0, 0.0, 0.3835], ["Ga", 0.1667, 0.3333, 0.3835], ["Ga", 0.3333, 0.6667, 0.3835], ["Ga", 0.3333, 0.1667, 0.3835], ["Ga", 0.5, 0.5, 0.3835], ["Ga", 0.6667, 0.8333, 0.3835], ["Ga", 0.5, 0.0, 0.3835], ["Ga", 0.6667, 0.3333, 0.3835], ["Ga", 0.8333, 0.6667, 0.3835], ["Ga", 0.8333, 0.1667, 0.3835], ["N", 0.1667, 0.6667, 0.3696], ["N", 0.3333, 1.0, 0.3696], ["N", 0.1667, 0.1667, 0.3696], ["N", 0.3333, 0.5, 0.3696], ["N", 0.5, 0.8333, 0.3696], ["N", 0.5, 0.3333, 0.3696], ["N", 0.6667, 0.6667, 0.3696], ["N", 0.8333, 1.0, 0.3696], ["N", 0.6667, 0.1667, 0.3696], ["N", 0.8333, 0.5, 0.3696], ["N", 0.0, 0.8333, 0.3696], ["N", 1.0, 0.3333, 0.3696], ["H", 0.3333, 1.0, 0.3475], ["H", 0.1667, 0.1667, 0.3475], ["H", 0.3333, 0.5, 0.3475], ["H", 0.5, 0.8333, 0.3475], ["H", 0.6667, 0.6667, 0.3475], ["H", 0.6667, 0.1667, 0.3475], ["H", 0.8333, 0.5, 0.3475], ["H", 0.0, 0.8333, 0.3475], ["H", 1.0, 0.3333, 0.3475], ["Ga", 0.0009, 0.5009, 0.0006], ["Ga", 0.1697, 0.8352, 0.9964], ["Ga", 0.9965, 0.9925, 0.002], ["Ga", 0.1649, 0.3347, 0.0006], ["Ga", 0.336, 0.6643, 0.9982], ["Ga", 0.3339, 0.1643, 0.0067], ["Ga", 0.4966, 0.5017, 0.0011], ["Ga", 0.6714, 0.8331, 0.0001], ["Ga", 0.5029, 0.9973, 0.9968], ["Ga", 0.6648, 0.3326, 0.9991], ["Ga", 0.8365, 0.665, 0.0044], ["Ga", 0.833, 0.1666, 0.0006], ["N", 0.17, 0.6689, 0.0126], ["N", 0.3393, 0.9996, 0.0135], ["N", 0.1654, 0.1648, 0.0132], ["N", 0.3315, 0.4992, 0.0146], ["N", 0.5027, 0.8331, 0.0126], ["N", 0.4985, 0.3344, 0.0142], ["N", 0.6657, 0.666, 0.0151], ["N", 0.8344, 0.0011, 0.0145], ["N", 0.6626, 0.1643, 0.013], ["N", 0.8327, 0.4952, 0.0151], ["N", 0.0061, 0.8314, 0.0154], ["N", 0.9982, 0.3324, 0.0144], ["Ga", 0.1674, 0.6674, 0.0554], ["Ga", 0.3342, 0.9976, 0.0565], ["Ga", 0.1653, 0.1668, 0.057], ["Ga", 0.3333, 0.5008, 0.0566], ["Ga", 0.5002, 0.8334, 0.0555], ["Ga", 0.5018, 0.3352, 0.0571], ["Ga", 0.6663, 0.6672, 0.057], ["Ga", 0.8328, 0.0001, 0.0567], ["Ga", 0.6653, 0.1658, 0.0557], ["Ga", 0.8336, 0.4987, 0.0569], ["Ga", 0.002, 0.833, 0.057], ["Ga", 0.9993, 0.3334, 0.0566], ["N", 0.0, 0.5, 0.0703], ["N", 0.1667, 0.8333, 0.0703], ["N", 0.0, 0.0, 0.0703], ["N", 0.1667, 0.3333, 0.0703], ["N", 0.3333, 0.6667, 0.0703], ["N", 0.3333, 0.1667, 0.0703], ["N", 0.5, 0.5, 0.0703], ["N", 0.6667, 0.8333, 0.0703], ["N", 0.5, 0.0, 0.0703], ["N", 0.6667, 0.3333, 0.0703], ["N", 0.8333, 0.6667, 0.0703], ["N", 0.8333, 0.1667, 0.0703], ["Ga", 0.0, 0.5, 0.1128], ["Ga", 0.1667, 0.8333, 0.1128], ["Ga", 0.0, 0.0, 0.1128], ["Ga", 0.1667, 0.3333, 0.1128], ["Ga", 0.3333, 0.6667, 0.1128], ["Ga", 0.3333, 0.1667, 0.1128], ["Ga", 0.5, 0.5, 0.1128], ["Ga", 0.6667, 0.8333, 0.1128], ["Ga", 0.5, 0.0, 0.1128], ["Ga", 0.6667, 0.3333, 0.1128], ["Ga", 0.8333, 0.6667, 0.1128], ["Ga", 0.8333, 0.1667, 0.1128], ["N", 0.1667, 0.6667, 0.1266], ["N", 0.3333, 1.0, 0.1266], ["N", 0.1667, 0.1667, 0.1266], ["N", 0.3333, 0.5, 0.1266], ["N", 0.5, 0.8333, 0.1266], ["N", 0.5, 0.3333, 0.1266], ["N", 0.6667, 0.6667, 0.1266], ["N", 0.8333, 1.0, 0.1266], ["N", 0.6667, 0.1667, 0.1266], ["N", 0.8333, 0.5, 0.1266], ["N", 0.0, 0.8333, 0.1266], ["N", 1.0, 0.3333, 0.1266], ["Ga", 0.1667, 0.6667, 0.1691], ["Ga", 0.3333, 1.0, 0.1691], ["Ga", 0.1667, 0.1667, 0.1691], ["Ga", 0.3333, 0.5, 0.1691], ["Ga", 0.5, 0.8333, 0.1691], ["Ga", 0.5, 0.3333, 0.1691], ["Ga", 0.6667, 0.6667, 0.1691], ["Ga", 0.8333, 1.0, 0.1691], ["Ga", 0.6667, 0.1667, 0.1691], ["Ga", 0.8333, 0.5, 0.1691], ["Ga", 0.0, 0.8333, 0.1691], ["Ga", 1.0, 0.3333, 0.1691], ["N", 0.0, 0.5, 0.183], ["N", 0.1667, 0.8333, 0.183], ["N", 0.0, 0.0, 0.183], ["N", 0.1667, 0.3333, 0.183], ["N", 0.3333, 0.6667, 0.183], ["N", 0.3333, 0.1667, 0.183], ["N", 0.5, 0.5, 0.183], ["N", 0.6667, 0.8333, 0.183], ["N", 0.5, 0.0, 0.183], ["N", 0.6667, 0.3333, 0.183], ["N", 0.8333, 0.6667, 0.183], ["N", 0.8333, 0.1667, 0.183], ["Ga", 0.0, 0.5, 0.2255], ["Ga", 0.1667, 0.8333, 0.2255], ["Ga", 0.0, 0.0, 0.2255], ["Ga", 0.1667, 0.3333, 0.2255], ["Ga", 0.3333, 0.6667, 0.2255], ["Ga", 0.3333, 0.1667, 0.2255], ["Ga", 0.5, 0.5, 0.2255], ["Ga", 0.6667, 0.8333, 0.2255], ["Ga", 0.5, 0.0, 0.2255], ["Ga", 0.6667, 0.3333, 0.2255], ["Ga", 0.8333, 0.6667, 0.2255], ["Ga", 0.8333, 0.1667, 0.2255], ["N", 0.1667, 0.6667, 0.2394], ["N", 0.3333, 1.0, 0.2394], ["N", 0.1667, 0.1667, 0.2394], ["N", 0.3333, 0.5, 0.2394], ["N", 0.5, 0.8333, 0.2394], ["N", 0.5, 0.3333, 0.2394], ["N", 0.6667, 0.6667, 0.2394], ["N", 0.8333, 1.0, 0.2394], ["N", 0.6667, 0.1667, 0.2394], ["N", 0.8333, 0.5, 0.2394], ["N", 0.0, 0.8333, 0.2394], ["N", 1.0, 0.3333, 0.2394], ["H", 0.3333, 1.0, 0.2615], ["H", 0.1667, 0.1667, 0.2615], ["H", 0.3333, 0.5, 0.2615], ["H", 0.5, 0.8333, 0.2615], ["H", 0.6667, 0.6667, 0.2615], ["H", 0.6667, 0.1667, 0.2615], ["H", 0.8333, 0.5, 0.2615], ["H", 0.0, 0.8333, 0.2615], ["H", 1.0, 0.3333, 0.2615], ["Al", 0.6642, 0.5146, 0.9491], ["Al", 0.3312, 0.8274, 0.9411], ["O", 0.8129, 0.4356, 0.7536], ["O", 0.0368, 0.6776, 0.6899], ["O", 0.0198, 0.3343, 0.914], ["N", 0.4741, 0.6815, 0.7154], ["O", 0.8655, 0.8462, 0.8605], ["O", 0.4307, 0.3679, 0.7247], ["O", 0.7316, 0.1773, 0.9077], ["O", 0.7025, 0.0783, 0.8032], ["Zr", 0.5707, 0.4181, 0.835], ["Zr", 0.1607, 0.534, 0.9319], ["O", 0.7623, 0.4157, 0.8164], ["Zr", 0.3043, 0.3969, 0.8658], ["O", 0.2557, 0.0606, 0.746], ["O", 0.8999, 0.8026, 0.7995], ["Zr", 0.8152, 0.3459, 0.9368], ["N", 0.3454, 0.6672, 0.9567], ["O", 0.7057, 0.3523, 0.6479], ["O", 0.6266, 0.5533, 0.7996], ["O", 0.8474, 0.8477, 0.7005], ["Al", 0.9379, 0.5029, 0.8294], ["N", 0.6979, 0.883, 0.7532], ["N", 0.6598, 0.579, 0.8625], ["O", 0.1904, 0.2868, 0.7504], ["O", 0.535, 0.2017, 0.6984], ["O", 0.0469, 0.4331, 0.8296], ["Zr", 0.9993, 0.5531, 0.7285], ["O", 0.8164, 0.6568, 0.965], ["O", 0.6813, 0.6364, 0.9208], ["N", 0.4779, 0.1394, 0.8265], ["Al", 0.5877, 0.6941, 0.7461], ["O", 0.219, 0.8524, 0.6501], ["O", 0.3588, 0.8037, 0.7608], ["O", 0.1669, 0.5638, 0.7035], ["O", 0.6841, 0.0274, 0.7021], ["O", 0.8482, 0.6932, 0.6472], ["Al", 0.315, 0.1411, 0.8398], ["O", 0.5591, 0.0656, 0.7529], ["N", 0.3968, 0.2893, 0.8649], ["Zr", 0.8524, 0.0389, 0.7243], ["Zr", 0.6063, 0.3726, 0.7258], ["O", 0.5055, 0.965, 0.9542], ["O", 0.2209, 0.7839, 0.835], ["O", 0.6027, 0.8204, 0.9078], ["O", 0.8523, 0.1991, 0.6488], ["Zr", 0.4785, 0.6323, 0.9265], ["O", 0.9997, 0.0076, 0.7588], ["O", 0.9788, 0.9489, 0.9635], ["Al", 0.2115, 0.7216, 0.6764], ["O", 0.346, 0.8724, 0.6981], ["O", 0.2209, 0.1159, 0.6946], ["N", 0.208, 0.8762, 0.9566], ["Zr", 0.4319, 0.5932, 0.6741], ["N", 0.8763, 0.3725, 0.6961], ["O", 0.8088, 0.1621, 0.9607], ["Zr", 0.8095, 0.5937, 0.782], ["N", 0.9772, 0.726, 0.7447], ["Zr", 0.6511, 0.7704, 0.8624], ["Al", 0.0916, 0.9066, 0.758], ["Al", 0.991, 0.2545, 0.834], ["O", 0.9561, 0.6388, 0.8538], ["O", 0.0037, 0.6268, 0.8002], ["Al", 0.8341, 0.8377, 0.6622], ["O", 0.8365, 0.4878, 0.9075], ["O", 0.3553, 0.6665, 0.8175], ["O", 0.9977, 0.4946, 0.9597], ["Al", 0.1187, 0.1684, 0.7818], ["Zr", 0.8396, 0.6503, 0.8876], ["N", 0.2645, 0.1688, 0.8019], ["Zr", 0.4971, 0.8913, 0.7284], ["Zr", 0.8114, 0.941, 0.7931], ["O", 0.8648, 0.0425, 0.9024], ["O", 0.0291, 0.5039, 0.6468], ["O", 0.1418, 0.2909, 0.6458], ["O", 0.0085, 0.1681, 0.6937], ["N", 0.5401, 0.9033, 0.8586], ["Zr", 0.6891, 0.0015, 0.9321], ["Al", 0.1293, 0.1424, 0.6656], ["O", 0.6963, 0.6195, 0.7452], ["O", 0.5078, 0.5121, 0.9606], ["Zr", 0.7237, 0.2188, 0.7714], ["Al", 0.2669, 0.2094, 0.7273], ["Zr", 0.3537, 0.0447, 0.6744], ["O", 0.4062, 0.4655, 0.8274], ["O", 0.5173, 0.0625, 0.6491], ["Al", 0.8326, 0.8014, 0.9443], ["O", 0.7596, 0.5437, 0.7006], ["N", 0.2643, 0.7163, 0.9063], ["Al", 0.896, 0.2067, 0.8901], ["O", 0.1368, 0.5383, 0.7589], ["N", 0.6633, 0.3546, 0.9587], ["Zr", 0.0554, 0.8198, 0.8281], ["O", 0.3214, 0.6673, 0.6523], ["O", 0.4354, 0.6201, 0.8746], ["N", 0.9625, 0.8354, 0.9135], ["O", 0.0845, 0.2381, 0.8652], ["Zr", 0.8686, 0.53, 0.6654], ["O", 0.5054, 0.5046, 0.6493], ["O", 0.8358, 0.2097, 0.8549], ["O", 0.6415, 0.7843, 0.8179], ["Zr", 0.7064, 0.1929, 0.6756], ["Zr", 0.0261, 0.0121, 0.8863], ["Zr", 0.6246, 0.0911, 0.8412], ["Al", 0.4859, 0.6168, 0.8057], ["Zr", 0.2267, 0.7, 0.7923], ["O", 0.4389, 0.5881, 0.7684], ["Zr", 0.3845, 0.1023, 0.7836], ["O", 0.1868, 0.887, 0.7887], ["O", 0.6716, 0.8123, 0.6504], ["O", 0.701, 0.843, 0.9592], ["Zr", 0.0511, 0.3627, 0.6769], ["Zr", 0.3455, 0.7472, 0.8625], ["O", 0.2914, 0.4432, 0.913], ["Al", 0.1111, 0.9522, 0.9397], ["O", 0.1576, 0.9943, 0.8538], ["O", 0.8594, 0.1915, 0.7488], ["N", 0.9736, 0.1342, 0.8059], ["O", 0.9879, 0.9885, 0.6484], ["Al", 0.8398, 0.707, 0.7198], ["O", 0.2824, 0.1355, 0.645], ["O", 0.2658, 0.4219, 0.6934], ["N", 0.1625, 0.12, 0.9201], ["Al", 0.161, 0.2759, 0.9293], ["O", 0.5586, 0.2816, 0.7661], ["O", 0.1612, 0.3531, 0.9617], ["Zr", 0.2817, 0.5034, 0.7359]]}, "structure_after_r2scan": {"lattice_angstrom": [[9.567, 5.524, 0.0], [-9.567, 5.524, 0.0], [0.0, 0.0, 46.069]], "sites_fractional": [["Ga", 0.0047, 0.5003, 0.6069], ["Ga", 0.171, 0.8378, 0.6104], ["Ga", 0.9995, 0.0007, 0.6074], ["Ga", 0.1648, 0.33, 0.6071], ["Ga", 0.3296, 0.6686, 0.6108], ["Ga", 0.3288, 0.1657, 0.6072], ["Ga", 0.5014, 0.5016, 0.6102], ["Ga", 0.6651, 0.8339, 0.6103], ["Ga", 0.5005, 0.0068, 0.6099], ["Ga", 0.6663, 0.3329, 0.6083], ["Ga", 0.8333, 0.6727, 0.6066], ["Ga", 0.8362, 0.1699, 0.6092], ["N", 0.1683, 0.6708, 0.5951], ["N", 0.3344, 0.0013, 0.5945], ["N", 0.1637, 0.1655, 0.593], ["N", 0.3327, 0.5026, 0.5962], ["N", 0.4978, 0.8358, 0.5973], ["N", 0.4993, 0.334, 0.5957], ["N", 0.6645, 0.6674, 0.5944], ["N", 0.8318, 0.0013, 0.5952], ["N", 0.6687, 0.1681, 0.5948], ["N", 0.8355, 0.5035, 0.5954], ["N", 0.0047, 0.8362, 0.5948], ["N", 0.0006, 0.3339, 0.5938], ["Ga", 0.1677, 0.6681, 0.5528], ["Ga", 0.3335, 0.9997, 0.5527], ["Ga", 0.1661, 0.1663, 0.5516], ["Ga", 0.3336, 0.5009, 0.5533], ["Ga", 0.4997, 0.8338, 0.5538], ["Ga", 0.5, 0.3338, 0.553], ["Ga", 0.6658, 0.6668, 0.5526], ["Ga", 0.8328, 0.0002, 0.5529], ["Ga", 0.6669, 0.1664, 0.5528], ["Ga", 0.8336, 0.5005, 0.5527], ["Ga", 0.0018, 0.8341, 0.5526], ["Ga", 0.9997, 0.3328, 0.5521], ["N", 0.0, 0.5, 0.5388], ["N", 0.1667, 0.8333, 0.5388], ["N", 0.0, 0.0, 0.5388], ["N", 0.1667, 0.3333, 0.5388], ["N", 0.3333, 0.6667, 0.5388], ["N", 0.3333, 0.1667, 0.5388], ["N", 0.5, 0.5, 0.5388], ["N", 0.6667, 0.8333, 0.5388], ["N", 0.5, 0.0, 0.5388], ["N", 0.6667, 0.3333, 0.5388], ["N", 0.8333, 0.6667, 0.5388], ["N", 0.8333, 0.1667, 0.5388], ["Ga", 0.0, 0.5, 0.4963], ["Ga", 0.1667, 0.8333, 0.4963], ["Ga", 0.0, 0.0, 0.4963], ["Ga", 0.1667, 0.3333, 0.4963], ["Ga", 0.3333, 0.6667, 0.4963], ["Ga", 0.3333, 0.1667, 0.4963], ["Ga", 0.5, 0.5, 0.4963], ["Ga", 0.6667, 0.8333, 0.4963], ["Ga", 0.5, 0.0, 0.4963], ["Ga", 0.6667, 0.3333, 0.4963], ["Ga", 0.8333, 0.6667, 0.4963], ["Ga", 0.8333, 0.1667, 0.4963], ["N", 0.1667, 0.6667, 0.4824], ["N", 0.3333, 1.0, 0.4824], ["N", 0.1667, 0.1667, 0.4824], ["N", 0.3333, 0.5, 0.4824], ["N", 0.5, 0.8333, 0.4824], ["N", 0.5, 0.3333, 0.4824], ["N", 0.6667, 0.6667, 0.4824], ["N", 0.8333, 1.0, 0.4824], ["N", 0.6667, 0.1667, 0.4824], ["N", 0.8333, 0.5, 0.4824], ["N", 0.0, 0.8333, 0.4824], ["N", 1.0, 0.3333, 0.4824], ["Ga", 0.1667, 0.6667, 0.4399], ["Ga", 0.3333, 1.0, 0.4399], ["Ga", 0.1667, 0.1667, 0.4399], ["Ga", 0.3333, 0.5, 0.4399], ["Ga", 0.5, 0.8333, 0.4399], ["Ga", 0.5, 0.3333, 0.4399], ["Ga", 0.6667, 0.6667, 0.4399], ["Ga", 0.8333, 1.0, 0.4399], ["Ga", 0.6667, 0.1667, 0.4399], ["Ga", 0.8333, 0.5, 0.4399], ["Ga", 0.0, 0.8333, 0.4399], ["Ga", 1.0, 0.3333, 0.4399], ["N", 0.0, 0.5, 0.426], ["N", 0.1667, 0.8333, 0.426], ["N", 0.0, 0.0, 0.426], ["N", 0.1667, 0.3333, 0.426], ["N", 0.3333, 0.6667, 0.426], ["N", 0.3333, 0.1667, 0.426], ["N", 0.5, 0.5, 0.426], ["N", 0.6667, 0.8333, 0.426], ["N", 0.5, 0.0, 0.426], ["N", 0.6667, 0.3333, 0.426], ["N", 0.8333, 0.6667, 0.426], ["N", 0.8333, 0.1667, 0.426], ["Ga", 0.0, 0.5, 0.3835], ["Ga", 0.1667, 0.8333, 0.3835], ["Ga", 0.0, 0.0, 0.3835], ["Ga", 0.1667, 0.3333, 0.3835], ["Ga", 0.3333, 0.6667, 0.3835], ["Ga", 0.3333, 0.1667, 0.3835], ["Ga", 0.5, 0.5, 0.3835], ["Ga", 0.6667, 0.8333, 0.3835], ["Ga", 0.5, 0.0, 0.3835], ["Ga", 0.6667, 0.3333, 0.3835], ["Ga", 0.8333, 0.6667, 0.3835], ["Ga", 0.8333, 0.1667, 0.3835], ["N", 0.1667, 0.6667, 0.3696], ["N", 0.3333, 1.0, 0.3696], ["N", 0.1667, 0.1667, 0.3696], ["N", 0.3333, 0.5, 0.3696], ["N", 0.5, 0.8333, 0.3696], ["N", 0.5, 0.3333, 0.3696], ["N", 0.6667, 0.6667, 0.3696], ["N", 0.8333, 1.0, 0.3696], ["N", 0.6667, 0.1667, 0.3696], ["N", 0.8333, 0.5, 0.3696], ["N", 0.0, 0.8333, 0.3696], ["N", 1.0, 0.3333, 0.3696], ["H", 0.3333, 1.0, 0.3475], ["H", 0.1667, 0.1667, 0.3475], ["H", 0.3333, 0.5, 0.3475], ["H", 0.5, 0.8333, 0.3475], ["H", 0.6667, 0.6667, 0.3475], ["H", 0.6667, 0.1667, 0.3475], ["H", 0.8333, 0.5, 0.3475], ["H", 0.0, 0.8333, 0.3475], ["H", 1.0, 0.3333, 0.3475], ["Ga", 0.9987, 0.5, 0.0005], ["Ga", 0.1663, 0.8321, 0.9968], ["Ga", 0.9947, 0.9904, 0.0014], ["Ga", 0.1624, 0.3319, 0.0002], ["Ga", 0.335, 0.6621, 0.998], ["Ga", 0.334, 0.1637, 0.0068], ["Ga", 0.4969, 0.4987, 0.9988], ["Ga", 0.6691, 0.8327, 0.0001], ["Ga", 0.4999, 0.9955, 0.9971], ["Ga", 0.6626, 0.3305, 1.0], ["Ga", 0.8327, 0.6622, 0.0032], ["Ga", 0.8304, 0.1659, 0.0006], ["N", 0.1687, 0.6663, 0.0128], ["N", 0.3366, 0.9978, 0.0136], ["N", 0.164, 0.1628, 0.013], ["N", 0.3313, 0.4957, 0.0137], ["N", 0.5009, 0.8317, 0.0129], ["N", 0.4967, 0.3341, 0.0147], ["N", 0.6626, 0.6642, 0.0145], ["N", 0.8335, 0.0007, 0.0144], ["N", 0.6605, 0.1615, 0.0137], ["N", 0.8322, 0.4954, 0.0152], ["N", 0.0023, 0.8285, 0.0152], ["N", 0.9973, 0.3316, 0.0142], ["Ga", 0.1672, 0.6669, 0.0553], ["Ga", 0.3341, 0.9974, 0.0564], ["Ga", 0.165, 0.1665, 0.0568], ["Ga", 0.3337, 0.5004, 0.0559], ["Ga", 0.5, 0.8332, 0.0555], ["Ga", 0.5014, 0.3356, 0.057], ["Ga", 0.6656, 0.6666, 0.0565], ["Ga", 0.8327, 0.0001, 0.0565], ["Ga", 0.665, 0.1653, 0.0558], ["Ga", 0.8338, 0.4993, 0.0568], ["Ga", 0.0012, 0.8323, 0.0567], ["Ga", 0.9992, 0.3334, 0.0564], ["N", 0.0, 0.5, 0.0703], ["N", 0.1667, 0.8333, 0.0703], ["N", 0.0, 0.0, 0.0703], ["N", 0.1667, 0.3333, 0.0703], ["N", 0.3333, 0.6667, 0.0703], ["N", 0.3333, 0.1667, 0.0703], ["N", 0.5, 0.5, 0.0703], ["N", 0.6667, 0.8333, 0.0703], ["N", 0.5, 0.0, 0.0703], ["N", 0.6667, 0.3333, 0.0703], ["N", 0.8333, 0.6667, 0.0703], ["N", 0.8333, 0.1667, 0.0703], ["Ga", 0.0, 0.5, 0.1128], ["Ga", 0.1667, 0.8333, 0.1128], ["Ga", 0.0, 0.0, 0.1128], ["Ga", 0.1667, 0.3333, 0.1128], ["Ga", 0.3333, 0.6667, 0.1128], ["Ga", 0.3333, 0.1667, 0.1128], ["Ga", 0.5, 0.5, 0.1128], ["Ga", 0.6667, 0.8333, 0.1128], ["Ga", 0.5, 0.0, 0.1128], ["Ga", 0.6667, 0.3333, 0.1128], ["Ga", 0.8333, 0.6667, 0.1128], ["Ga", 0.8333, 0.1667, 0.1128], ["N", 0.1667, 0.6667, 0.1266], ["N", 0.3333, 1.0, 0.1266], ["N", 0.1667, 0.1667, 0.1266], ["N", 0.3333, 0.5, 0.1266], ["N", 0.5, 0.8333, 0.1266], ["N", 0.5, 0.3333, 0.1266], ["N", 0.6667, 0.6667, 0.1266], ["N", 0.8333, 1.0, 0.1266], ["N", 0.6667, 0.1667, 0.1266], ["N", 0.8333, 0.5, 0.1266], ["N", 0.0, 0.8333, 0.1266], ["N", 1.0, 0.3333, 0.1266], ["Ga", 0.1667, 0.6667, 0.1691], ["Ga", 0.3333, 1.0, 0.1691], ["Ga", 0.1667, 0.1667, 0.1691], ["Ga", 0.3333, 0.5, 0.1691], ["Ga", 0.5, 0.8333, 0.1691], ["Ga", 0.5, 0.3333, 0.1691], ["Ga", 0.6667, 0.6667, 0.1691], ["Ga", 0.8333, 1.0, 0.1691], ["Ga", 0.6667, 0.1667, 0.1691], ["Ga", 0.8333, 0.5, 0.1691], ["Ga", 0.0, 0.8333, 0.1691], ["Ga", 1.0, 0.3333, 0.1691], ["N", 0.0, 0.5, 0.183], ["N", 0.1667, 0.8333, 0.183], ["N", 0.0, 0.0, 0.183], ["N", 0.1667, 0.3333, 0.183], ["N", 0.3333, 0.6667, 0.183], ["N", 0.3333, 0.1667, 0.183], ["N", 0.5, 0.5, 0.183], ["N", 0.6667, 0.8333, 0.183], ["N", 0.5, 0.0, 0.183], ["N", 0.6667, 0.3333, 0.183], ["N", 0.8333, 0.6667, 0.183], ["N", 0.8333, 0.1667, 0.183], ["Ga", 0.0, 0.5, 0.2255], ["Ga", 0.1667, 0.8333, 0.2255], ["Ga", 0.0, 0.0, 0.2255], ["Ga", 0.1667, 0.3333, 0.2255], ["Ga", 0.3333, 0.6667, 0.2255], ["Ga", 0.3333, 0.1667, 0.2255], ["Ga", 0.5, 0.5, 0.2255], ["Ga", 0.6667, 0.8333, 0.2255], ["Ga", 0.5, 0.0, 0.2255], ["Ga", 0.6667, 0.3333, 0.2255], ["Ga", 0.8333, 0.6667, 0.2255], ["Ga", 0.8333, 0.1667, 0.2255], ["N", 0.1667, 0.6667, 0.2394], ["N", 0.3333, 1.0, 0.2394], ["N", 0.1667, 0.1667, 0.2394], ["N", 0.3333, 0.5, 0.2394], ["N", 0.5, 0.8333, 0.2394], ["N", 0.5, 0.3333, 0.2394], ["N", 0.6667, 0.6667, 0.2394], ["N", 0.8333, 1.0, 0.2394], ["N", 0.6667, 0.1667, 0.2394], ["N", 0.8333, 0.5, 0.2394], ["N", 0.0, 0.8333, 0.2394], ["N", 1.0, 0.3333, 0.2394], ["H", 0.3333, 1.0, 0.2615], ["H", 0.1667, 0.1667, 0.2615], ["H", 0.3333, 0.5, 0.2615], ["H", 0.5, 0.8333, 0.2615], ["H", 0.6667, 0.6667, 0.2615], ["H", 0.6667, 0.1667, 0.2615], ["H", 0.8333, 0.5, 0.2615], ["H", 0.0, 0.8333, 0.2615], ["H", 1.0, 0.3333, 0.2615], ["Al", 0.6671, 0.5074, 0.9445], ["Al", 0.3217, 0.8152, 0.9417], ["O", 0.7967, 0.4276, 0.7541], ["O", 0.0246, 0.6711, 0.6903], ["O", 0.9851, 0.365, 0.9084], ["N", 0.4528, 0.667, 0.7152], ["O", 0.843, 0.8493, 0.863], ["O", 0.4143, 0.358, 0.7254], ["O", 0.7133, 0.1715, 0.9081], ["O", 0.6794, 0.0698, 0.803], ["Zr", 0.551, 0.4173, 0.8348], ["Zr", 0.1466, 0.5173, 0.9311], ["O", 0.7411, 0.4133, 0.8177], ["Zr", 0.2828, 0.3933, 0.865], ["O", 0.2343, 0.0534, 0.7466], ["O", 0.8767, 0.7929, 0.8005], ["Zr", 0.8012, 0.3393, 0.937], ["N", 0.3422, 0.661, 0.9569], ["O", 0.6954, 0.3478, 0.6479], ["O", 0.6065, 0.5492, 0.7991], ["O", 0.8356, 0.84, 0.7005], ["Al", 0.9175, 0.4975, 0.8302], ["N", 0.6767, 0.871, 0.7525], ["N", 0.64, 0.579, 0.862], ["O", 0.1699, 0.2776, 0.7508], ["O", 0.523, 0.1963, 0.6981], ["O", 0.0217, 0.4225, 0.83], ["Zr", 0.9824, 0.5457, 0.7283], ["O", 0.8064, 0.6524, 0.9641], ["O", 0.6734, 0.6525, 0.921], ["N", 0.4514, 0.1291, 0.8268], ["Al", 0.5677, 0.6813, 0.7458], ["O", 0.208, 0.8461, 0.6501], ["O", 0.3438, 0.8055, 0.7615], ["O", 0.1527, 0.5543, 0.7034], ["O", 0.6696, 0.0191, 0.7017], ["O", 0.8418, 0.6899, 0.6472], ["Al", 0.2926, 0.1359, 0.8399], ["O", 0.5478, 0.0623, 0.7507], ["N", 0.375, 0.2858, 0.8647], ["Zr", 0.836, 0.0273, 0.7237], ["Zr", 0.5907, 0.3653, 0.7264], ["O", 0.496, 0.9581, 0.9552], ["O", 0.1986, 0.7765, 0.8356], ["O", 0.5873, 0.8243, 0.9078], ["O", 0.8431, 0.1964, 0.6489], ["Zr", 0.4707, 0.6324, 0.926], ["O", 0.9782, 0.998, 0.7594], ["O", 0.9746, 0.9426, 0.9633], ["Al", 0.198, 0.7137, 0.6765], ["O", 0.3318, 0.8642, 0.698], ["O", 0.2089, 0.1083, 0.6948], ["N", 0.1981, 0.863, 0.957], ["Zr", 0.4009, 0.5686, 0.6754], ["N", 0.8619, 0.3637, 0.6964], ["O", 0.8012, 0.1656, 0.9611], ["Zr", 0.7903, 0.5862, 0.7823], ["N", 0.958, 0.717, 0.7454], ["Zr", 0.6304, 0.7696, 0.8624], ["Al", 0.0716, 0.8988, 0.7582], ["Al", 0.967, 0.2445, 0.8341], ["O", 0.9361, 0.6311, 0.8554], ["O", 0.9836, 0.6208, 0.8011], ["Al", 0.8313, 0.837, 0.6621], ["O", 0.7729, 0.4854, 0.9136], ["O", 0.3333, 0.661, 0.8176], ["O", 0.9906, 0.4865, 0.9599], ["Al", 0.0969, 0.1601, 0.7821], ["Zr", 0.8175, 0.6508, 0.8873], ["N", 0.2453, 0.1659, 0.8022], ["Zr", 0.4823, 0.8829, 0.7288], ["Zr", 0.7898, 0.9336, 0.7927], ["O", 0.864, 0.0541, 0.9056], ["O", 0.0184, 0.5007, 0.6472], ["O", 0.1356, 0.2894, 0.6461], ["O", 0.9928, 0.1564, 0.6933], ["N", 0.5166, 0.8971, 0.8585], ["Zr", 0.6801, 0.0003, 0.9327], ["Al", 0.1224, 0.1396, 0.6657], ["O", 0.6757, 0.6061, 0.7445], ["O", 0.501, 0.4981, 0.9579], ["Zr", 0.709, 0.2095, 0.7706], ["Al", 0.2485, 0.203, 0.7274], ["Zr", 0.3421, 0.0381, 0.6749], ["O", 0.3858, 0.4621, 0.827], ["O", 0.5067, 0.0562, 0.6491], ["Al", 0.8233, 0.7991, 0.9442], ["O", 0.7501, 0.5353, 0.701], ["N", 0.2517, 0.7024, 0.9072], ["Al", 0.8809, 0.2076, 0.8897], ["O", 0.1199, 0.5356, 0.7592], ["N", 0.6541, 0.3468, 0.9606], ["Zr", 0.036, 0.8145, 0.8284], ["O", 0.3078, 0.6576, 0.6524], ["O", 0.4169, 0.6163, 0.8749], ["N", 0.953, 0.8326, 0.9133], ["O", 0.0618, 0.2337, 0.8661], ["Zr", 0.8562, 0.5244, 0.6656], ["O", 0.4969, 0.5057, 0.6497], ["O", 0.8109, 0.1949, 0.8548], ["O", 0.6201, 0.7798, 0.8179], ["Zr", 0.6917, 0.1837, 0.6757], ["Zr", 0.0134, 0.012, 0.8879], ["Zr", 0.6004, 0.0838, 0.8408], ["Al", 0.4661, 0.6137, 0.8056], ["Zr", 0.2079, 0.6982, 0.7924], ["O", 0.4191, 0.5824, 0.7685], ["Zr", 0.3648, 0.0996, 0.784], ["O", 0.164, 0.8807, 0.7895], ["O", 0.6783, 0.8246, 0.6493], ["O", 0.6972, 0.8467, 0.9595], ["Zr", 0.0327, 0.3512, 0.6772], ["Zr", 0.3233, 0.7393, 0.8628], ["O", 0.281, 0.4316, 0.9127], ["Al", 0.1032, 0.9379, 0.9394], ["O", 0.1348, 0.9903, 0.8537], ["O", 0.8448, 0.1784, 0.749], ["N", 0.9518, 0.1243, 0.8062], ["O", 0.986, 0.9857, 0.6481], ["Al", 0.8225, 0.6979, 0.72], ["O", 0.278, 0.1349, 0.6453], ["O", 0.2417, 0.4, 0.6955], ["N", 0.1686, 0.1079, 0.92], ["Al", 0.2082, 0.2727, 0.9328], ["O", 0.5428, 0.2731, 0.7663], ["O", 0.151, 0.3355, 0.9605], ["Zr", 0.26, 0.4927, 0.7372]]}, "definitions": "The barrier for holes is the channel's valence edge less the insulator's, and that for electrons is the insulator's conduction edge less the channel's. By our own rule, the glass's valence edge passes over one filled level for every 20 anions, which in oxides usually puts it 0.2 to 0.7 eV under the highest, and with nitrogen can put it further. Its conduction edge passes over up to as many empty levels that are spread over fewer than ten atoms.", "run_times": ["r²SCAN and HSE06 on the channel's crystal (4 atoms): 11 s on 16 vCPUs (Intel Xeon).", "melt, quench and vibrations of the glass with PET-MAD, 6 runs (111 atoms): 1,572 to 2,628 s each on 4 vCPUs (AMD EPYC).", "r²SCAN relaxation of the glass in the DFT code, 6 runs (111 atoms): 192 to 548 s each on 16 vCPUs (Intel Xeon).", "levels of the glass in the DFT code, once with HSE06 and twice with dielectric-dependent PBE0, 6 runs (111 atoms): 330 to 561 s each on 16 vCPUs (Intel Xeon).", "melt and quench of the insulator on the channel with PET-MAD, 10 runs (295 atoms): 1,022 to 1,912 s each on 16 vCPUs (AMD EPYC).", "r²SCAN relaxation of the stack in the DFT code, 10 runs (385 atoms): 374 to 1,370 s each on 16 vCPUs (AMD EPYC, Intel Xeon)."]}